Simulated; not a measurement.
{"series": "on bare TiN(100): MCl₅ dissociates at its bond to Cl", "what_changes": "the central atom M", "about": "These values are gathered from the members' own records, and the series may have further members that aren't given here. A pair of members is compared in the methods that have both. The methods disagree on it if two put it in opposite orders, each by more than any stated margin, and it's otherwise too close to tell if one is within that margin. Signs are counted likewise. A percentage is null where the mean size is within the margin. Agreement between methods doesn't show that they're right.", "quantities": [{"quantity": "the barrier from the lowest earlier minimum on the surface to the saddle, in eV", "methods_and_checks": ["Plane-wave PAW DFT on slabs in the DFT code, with no zero-point terms. A learned potential proposed the structures, r²SCAN+rVV10 converged them, and any other method is a single point on those. This sort of step missed our check against measurements. Against 10 barriers from the gas to the dissociation of H₂, CH₄ and NH₃ on elemental metals, derived from experiments, r²SCAN+rVV10 was off by 0.34 eV on average (55% of their mean size), and too low in 9. Of 24 differences over 0.3 eV between those cases, r²SCAN+rVV10 had the right sign in 24, and was off by 0.26 eV (35%) on average. Most of the references are for a rigid face, where ours relaxes. That of H₂ on Ru is on the way in from the gas, where ours is a later saddle. No precursor was checked. RPBE has no dispersion term, so can put a state that dispersion binds, as it does a large adsorbed molecule, far too high. The methods' agreement is therefore also counted without it."], "members": [{"member": "Mo", "note": "Its own record lists a doubt. The program warned of one of its states in rev-vdW-DF2 and RPBE.", "r²SCAN+rVV10": 0.94, "rev-vdW-DF2": 0.87, "RPBE": 0.89}, {"member": "Ta", "r²SCAN+rVV10": 1.04, "rev-vdW-DF2": 1.03, "RPBE": 1.04}, {"member": "W", "note": "Its own record lists a doubt. The program warned of one of its states in rev-vdW-DF2 and RPBE.", "r²SCAN+rVV10": 0.93, "rev-vdW-DF2": 0.92, "RPBE": 0.94}], "agreement": {"margin": 0.03, "all methods but RPBE": {"on_each_member's_sign": {"agree": 3, "disagree": 0}, "on_each_pair's_order": {"agree": 2, "disagree": 0, "too_close_to_tell": 1}}, "all methods": {"on_each_member's_sign": {"agree": 3, "disagree": 0}, "on_each_pair's_order": {"agree": 2, "disagree": 0, "too_close_to_tell": 1}}, "rev-vdW-DF2 against r²SCAN+rVV10": {"on_each_member's_sign": {"agree": 3, "disagree": 0}, "on_each_pair's_order": {"agree": 2, "disagree": 0, "too_close_to_tell": 1}, "mean_difference": -0.03, "mean_absolute_difference_as_percent_of_the_mean_size": 3.1, "mean_absolute_difference_in_changes_between_members_as_percent_of_their_mean_size": 54.5}, "RPBE against r²SCAN+rVV10": {"on_each_member's_sign": {"agree": 3, "disagree": 0}, "on_each_pair's_order": {"agree": 2, "disagree": 0, "too_close_to_tell": 1}, "mean_difference": -0.0133, "mean_absolute_difference_as_percent_of_the_mean_size": 2.1, "mean_absolute_difference_in_changes_between_members_as_percent_of_their_mean_size": 54.5}}}, {"quantity": "the largest rise on the whole way from the reactants to the products, any desorption included, in eV", "methods_and_checks": ["Plane-wave PAW DFT on slabs in the DFT code, with no zero-point terms. A learned potential proposed the structures, r²SCAN+rVV10 converged them, and any other method is a single point on those. This sort of step missed our check against measurements. Against 10 barriers from the gas to the dissociation of H₂, CH₄ and NH₃ on elemental metals, derived from experiments, r²SCAN+rVV10 was off by 0.34 eV on average (55% of their mean size), and too low in 9. Of 24 differences over 0.3 eV between those cases, r²SCAN+rVV10 had the right sign in 24, and was off by 0.26 eV (35%) on average. Most of the references are for a rigid face, where ours relaxes. That of H₂ on Ru is on the way in from the gas, where ours is a later saddle. No precursor was checked. RPBE has no dispersion term, so can put a state that dispersion binds, as it does a large adsorbed molecule, far too high. The methods' agreement is therefore also counted without it."], "members": [{"member": "Mo", "note": "Its own record lists a doubt. The program warned of one of its states in rev-vdW-DF2 and RPBE.", "r²SCAN+rVV10": 0.94, "rev-vdW-DF2": 0.87, "RPBE": 0.89}, {"member": "Ta", "r²SCAN+rVV10": 1.04, "rev-vdW-DF2": 1.03, "RPBE": 1.04}, {"member": "W", "note": "Its own record lists a doubt. The program warned of one of its states in rev-vdW-DF2 and RPBE.", "r²SCAN+rVV10": 0.93, "rev-vdW-DF2": 0.92, "RPBE": 0.94}], "agreement": {"margin": 0.03, "all methods but RPBE": {"on_each_member's_sign": {"agree": 3, "disagree": 0}, "on_each_pair's_order": {"agree": 2, "disagree": 0, "too_close_to_tell": 1}}, "all methods": {"on_each_member's_sign": {"agree": 3, "disagree": 0}, "on_each_pair's_order": {"agree": 2, "disagree": 0, "too_close_to_tell": 1}}, "rev-vdW-DF2 against r²SCAN+rVV10": {"on_each_member's_sign": {"agree": 3, "disagree": 0}, "on_each_pair's_order": {"agree": 2, "disagree": 0, "too_close_to_tell": 1}, "mean_difference": -0.03, "mean_absolute_difference_as_percent_of_the_mean_size": 3.1, "mean_absolute_difference_in_changes_between_members_as_percent_of_their_mean_size": 54.5}, "RPBE against r²SCAN+rVV10": {"on_each_member's_sign": {"agree": 3, "disagree": 0}, "on_each_pair's_order": {"agree": 2, "disagree": 0, "too_close_to_tell": 1}, "mean_difference": -0.0133, "mean_absolute_difference_as_percent_of_the_mean_size": 2.1, "mean_absolute_difference_in_changes_between_members_as_percent_of_their_mean_size": 54.5}}}, {"quantity": "the saddle's energy from the gas, in eV", "methods_and_checks": ["Plane-wave PAW DFT on slabs in the DFT code, with no zero-point terms. A learned potential proposed the structures, r²SCAN+rVV10 converged them, and any other method is a single point on those. This sort of step missed our check against measurements. Against 10 barriers from the gas to the dissociation of H₂, CH₄ and NH₃ on elemental metals, derived from experiments, r²SCAN+rVV10 was off by 0.34 eV on average (55% of their mean size), and too low in 9. Of 24 differences over 0.3 eV between those cases, r²SCAN+rVV10 had the right sign in 24, and was off by 0.26 eV (35%) on average. Most of the references are for a rigid face, where ours relaxes. That of H₂ on Ru is on the way in from the gas, where ours is a later saddle. No precursor was checked. RPBE has no dispersion term, so can put a state that dispersion binds, as it does a large adsorbed molecule, far too high. The methods' agreement is therefore also counted without it."], "members": [{"member": "Mo", "note": "Its own record lists a doubt. The program warned of one of its states in rev-vdW-DF2 and RPBE.", "r²SCAN+rVV10": -5.63, "rev-vdW-DF2": -4.83, "RPBE": -2.97}, {"member": "Ta", "r²SCAN+rVV10": -3.6, "rev-vdW-DF2": -3.05, "RPBE": -1.11}, {"member": "W", "note": "Its own record lists a doubt. The program warned of one of its states in rev-vdW-DF2 and RPBE.", "r²SCAN+rVV10": -4.89, "rev-vdW-DF2": -4.26, "RPBE": -2.28}], "agreement": {"margin": 0.03, "all methods but RPBE": {"on_each_member's_sign": {"agree": 3, "disagree": 0}, "on_each_pair's_order": {"agree": 3, "disagree": 0}}, "all methods": {"on_each_member's_sign": {"agree": 3, "disagree": 0}, "on_each_pair's_order": {"agree": 3, "disagree": 0}}, "rev-vdW-DF2 against r²SCAN+rVV10": {"on_each_member's_sign": {"agree": 3, "disagree": 0}, "on_each_pair's_order": {"agree": 3, "disagree": 0}, "mean_difference": 0.66, "mean_absolute_difference_as_percent_of_the_mean_size": 14.0, "mean_absolute_difference_in_changes_between_members_as_percent_of_their_mean_size": 12.3}, "RPBE against r²SCAN+rVV10": {"on_each_member's_sign": {"agree": 3, "disagree": 0}, "on_each_pair's_order": {"agree": 3, "disagree": 0}, "mean_difference": 2.59, "mean_absolute_difference_as_percent_of_the_mean_size": 55.0, "mean_absolute_difference_in_changes_between_members_as_percent_of_their_mean_size": 8.4}}}, {"quantity": "the adsorption energy, in eV", "methods_and_checks": ["Plane-wave PAW DFT on slabs in the DFT code, with no zero-point terms. A learned potential proposed the structures, r²SCAN+rVV10 converged them, and any other method is a single point on those. This sort of step missed our check against measurements. Against 10 barriers from the gas to the dissociation of H₂, CH₄ and NH₃ on elemental metals, derived from experiments, r²SCAN+rVV10 was off by 0.34 eV on average (55% of their mean size), and too low in 9. Of 24 differences over 0.3 eV between those cases, r²SCAN+rVV10 had the right sign in 24, and was off by 0.26 eV (35%) on average. Most of the references are for a rigid face, where ours relaxes. That of H₂ on Ru is on the way in from the gas, where ours is a later saddle. No precursor was checked. RPBE has no dispersion term, so can put a state that dispersion binds, as it does a large adsorbed molecule, far too high. The methods' agreement is therefore also counted without it."], "members": [{"member": "Mo", "note": "Its own record lists a doubt. The program warned of one of its states in rev-vdW-DF2 and RPBE.", "r²SCAN+rVV10": -6.57, "rev-vdW-DF2": -5.7, "RPBE": -3.86}, {"member": "Ta", "r²SCAN+rVV10": -4.63, "rev-vdW-DF2": -4.09, "RPBE": -2.15}, {"member": "W", "note": "Its own record lists a doubt. The program warned of one of its states in rev-vdW-DF2 and RPBE.", "r²SCAN+rVV10": -5.82, "rev-vdW-DF2": -5.18, "RPBE": -3.22}], "agreement": {"margin": 0.03, "all methods but RPBE": {"on_each_member's_sign": {"agree": 3, "disagree": 0}, "on_each_pair's_order": {"agree": 3, "disagree": 0}}, "all methods": {"on_each_member's_sign": {"agree": 3, "disagree": 0}, "on_each_pair's_order": {"agree": 3, "disagree": 0}}, "rev-vdW-DF2 against r²SCAN+rVV10": {"on_each_member's_sign": {"agree": 3, "disagree": 0}, "on_each_pair's_order": {"agree": 3, "disagree": 0}, "mean_difference": 0.683, "mean_absolute_difference_as_percent_of_the_mean_size": 12.0, "mean_absolute_difference_in_changes_between_members_as_percent_of_their_mean_size": 17.0}, "RPBE against r²SCAN+rVV10": {"on_each_member's_sign": {"agree": 3, "disagree": 0}, "on_each_pair's_order": {"agree": 3, "disagree": 0}, "mean_difference": 2.6, "mean_absolute_difference_as_percent_of_the_mean_size": 45.8, "mean_absolute_difference_in_changes_between_members_as_percent_of_their_mean_size": 11.9}}}, {"quantity": "the reaction energy, in eV", "methods_and_checks": ["Plane-wave PAW DFT on slabs in the DFT code, with no zero-point terms. A learned potential proposed the structures, r²SCAN+rVV10 converged them, and any other method is a single point on those. This sort of step missed our check against measurements. Against 10 barriers from the gas to the dissociation of H₂, CH₄ and NH₃ on elemental metals, derived from experiments, r²SCAN+rVV10 was off by 0.34 eV on average (55% of their mean size), and too low in 9. Of 24 differences over 0.3 eV between those cases, r²SCAN+rVV10 had the right sign in 24, and was off by 0.26 eV (35%) on average. Most of the references are for a rigid face, where ours relaxes. That of H₂ on Ru is on the way in from the gas, where ours is a later saddle. No precursor was checked. RPBE has no dispersion term, so can put a state that dispersion binds, as it does a large adsorbed molecule, far too high. The methods' agreement is therefore also counted without it."], "members": [{"member": "Mo", "note": "Its own record lists a doubt.", "r²SCAN+rVV10": -6.79, "rev-vdW-DF2": -5.97, "RPBE": -3.97}, {"member": "Ta", "r²SCAN+rVV10": -4.6, "rev-vdW-DF2": -4.02, "RPBE": -1.97}, {"member": "W", "note": "Its own record lists a doubt.", "r²SCAN+rVV10": -5.9, "rev-vdW-DF2": -5.25, "RPBE": -3.17}], "agreement": {"margin": 0.03, "all methods but RPBE": {"on_each_member's_sign": {"agree": 3, "disagree": 0}, "on_each_pair's_order": {"agree": 3, "disagree": 0}}, "all methods": {"on_each_member's_sign": {"agree": 3, "disagree": 0}, "on_each_pair's_order": {"agree": 3, "disagree": 0}}, "rev-vdW-DF2 against r²SCAN+rVV10": {"on_each_member's_sign": {"agree": 3, "disagree": 0}, "on_each_pair's_order": {"agree": 3, "disagree": 0}, "mean_difference": 0.683, "mean_absolute_difference_as_percent_of_the_mean_size": 11.9, "mean_absolute_difference_in_changes_between_members_as_percent_of_their_mean_size": 11.0}, "RPBE against r²SCAN+rVV10": {"on_each_member's_sign": {"agree": 3, "disagree": 0}, "on_each_pair's_order": {"agree": 3, "disagree": 0}, "mean_difference": 2.73, "mean_absolute_difference_as_percent_of_the_mean_size": 47.3, "mean_absolute_difference_in_changes_between_members_as_percent_of_their_mean_size": 8.7}}}]}